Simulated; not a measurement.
{"molecule": "CCl3I", "what": "The cross section and rate for the ionisation of trichloroiodomethane by electrons, with its polarisability, in the gas", "formula": "CCl3I", "about": "Each species is calculated as one molecule in vacuum, in its lowest form found. Molecules are chosen to fill series, and some have never been made.", "series": ["The ions of MCl3I, in the gas", "The ions of CIX3, in the gas", "The ions of CCl3X, in the gas", "The ions of CClₙI, in the gas", "The ions of CCl₄₋ₙIₙ, in the gas"], "method": {"structure": "The lowest form found of the neutral, a singlet, from starts that the learned potential OrbMol-v2 proposed. It was relaxed in ωB97X-D3(BJ), in PySCF.", "cross_section": "The binary-encounter-Bethe (BEB) model of Kim and Rudd (Phys. Rev. A 50, 3954), a formula with no fitted constant, on the binding and kinetic energies of Hartree–Fock orbitals from PySCF 2.15.1. Those are in def2-TZVP. The level with the largest share (92%) of the orbital that ωB97X-D3(BJ)'s ion lacks is moved to ωB97M-V's vertical ionisation energy, as is any that lies above that, and the others keep Hartree–Fock's energies, which are often too deep. The rates depend strongly on those levels, so they're rougher than the peak. It's the total over all the ions that a collision gives, but leaves out excitation followed by autoionisation. Orbitals of like energies are listed together. Atoms beyond Ne have that basis uncontracted, and SBKJC core potentials, after Huo and Kim (Chem. Phys. Lett. 319, 576). Ionisation from those cores is left out.", "on_G₀W₀'s_levels": "The same sum, on ωB97X-D3(BJ)'s orbitals in that basis, with their binding energies from PySCF's G₀W₀ (density-fitted, by analytic continuation), and with no level moved. Each estimates a band of the photoelectron spectrum, without spin–orbit coupling, though beyond about 20 eV a real band often breaks up into satellites. Levels that DFT puts deeper than 40 eV only keep DFT's energies, and are marked so. A level's make-up is Löwdin's, in the free atoms' orbitals.", "dipole_and_polarisability": "ωB97M-V without its VV10 term, in PySCF, with all electrons in x2c-TZVPPall and diffuse functions. The polarisability is the electronic part alone, from the dipole in small static fields."}, "checks_against_measurements": ["On 13 measured peak cross sections of main-group molecules (etchants, CO2 and halides of Si, Ga, Ge and Sn), BEB on Hartree–Fock's levels is off by a mean of 1.54 Å² (20.6%), and it misses the limits that were set beforehand (20% in values, 50% in their differences, and 85% of those with the right sign). Its mean signed error is -9.8%, and its largest is 3.71 Å². Its differences between related molecules are 38% off, and 10 of the 11 that are clearly not zero have the right sign. On those 13, BEB on G₀W₀'s levels is off by 22.7%, and misses the limits too. On 7 more (alcohols, oxides of nitrogen and C2H2), which are too few to judge, the two are off by 12.5% and 20.6%, or 16.1% and 19.5% with a rough value for SiMe4.", "The rates, and the cross sections away from the peak, aren't checked.", "On 240 measured photoelectron bands up to 20 eV, of 50 small closed-shell molecules with no metal (matched in order), G₀W₀ is off by a mean of 0.24 eV (1.6%) and at most 1.0 eV, which passes the limit of 3% that was set beforehand. On 58 measured first bands of closed shells, many with heavy atoms, G₀W₀ is off by a mean of 0.15 eV (1.3%) and at most 0.5 eV, which passes the limit of 3% that was set beforehand. Radicals' aren't checked.", "On 16 measured polarisabilities (of hydrides, halides, three metallocenes and OsO4), ωB97M-V is off by a mean of 0.31 Å³ (3.6%), which passes the limit of 6% that was set beforehand, as do its trends. It had no case like this one, so this counts as unchecked."], "vertical_ionisation_energy_eV": {"ωB97M-V": 9.82, "PBE0-D3(BJ)": 9.69, "r²SCAN-D4": 9.56, "B2GP-PLYP-D3(BJ)": 9.81, "CCSD(T)": 9.88}, "Hartree–Fock_orbitals_[binding_eV,kinetic_eV,electrons]": [[10.6, 15.6, 4, "moved to the ionisation energy"], [12.0, 25.1, 2], [12.4, 26.6, 2], [13.0, 25.4, 4], [14.1, 23.0, 4], [16.8, 21.2, 2], [17.6, 25.8, 4], [22.0, 27.3, 2], [25.9, 14.9, 2], [30.6, 16.2, 4], [34.3, 20.0, 2], [312.2, 436.5, 2]], "BEB_cross_section_Å²": {"10 eV": 0.0709, "12 eV": 0.885, "15 eV": 2.93, "20 eV": 6.65, "30 eV": 11.6, "50 eV": 15.2, "70 eV": 15.7, "100 eV": 14.9, "200 eV": 11.4, "500 eV": 6.47, "1000 eV": 3.87}, "its_peak": {"eV": 66, "Å²": 15.7}, "BEB_rate_coefficient_for_Maxwellian_electrons_m³_per_s": {"kT = 2 eV": {"value": 4.9e-16, "with_the_methods'_highest_and_lowest_ionisation_energies": [4.7e-16, 5.6e-16]}, "kT = 3 eV": {"value": 3.9e-15, "with_the_methods'_highest_and_lowest_ionisation_energies": [3.8e-15, 4.2e-15]}, "kT = 5 eV": {"value": 2.4e-14, "with_the_methods'_highest_and_lowest_ionisation_energies": [2.4e-14, 2.5e-14]}, "kT = 10 eV": {"value": 1.2e-13, "with_the_methods'_highest_and_lowest_ionisation_energies": [1.2e-13, 1.2e-13]}}, "on_G₀W₀'s_levels": {"G₀W₀_levels_[binding_eV,kinetic_eV,electrons,make-up]": [[10.2, 16.6, 4, "85% I 5p"], [11.6, 25.9, 4, "84% Cl 3p"], [12.2, 24.7, 4, "90% Cl 3p"], [13.1, 22.8, 4, "96% Cl 3p"], [15.7, 21.8, 2, "36% Cl 3p, 30% C 2p"], [16.4, 26.3, 4, "58% Cl 3p, 27% C 2p"], [19.8, 28.8, 2, "31% Cl 3p, 31% Cl 3s"], [22.7, 14.0, 2, "65% I 5s"], [26.0, 16.5, 4, "79% Cl 3s, 20% C 2p"], [29.1, 20.8, 2, "51% Cl 3s, 34% C 2s"], [285.8, 436.0, 2, "100% C 1s", "DFT's"]], "BEB_cross_section_Å²": {"12 eV": 0.738, "15 eV": 3.2, "20 eV": 7.33, "30 eV": 12.7, "50 eV": 16.7, "70 eV": 17.1, "100 eV": 16.2, "200 eV": 12.3, "500 eV": 6.94, "1000 eV": 4.14}, "its_peak": {"eV": 65, "Å²": 17.2}, "BEB_rate_coefficient_for_Maxwellian_electrons_m³_per_s": {"kT = 2 eV": 4.8e-16, "kT = 3 eV": 4e-15, "kT = 5 eV": 2.6e-14, "kT = 10 eV": 1.3e-13}, "agreement": "Its first level, at 10.20 eV, is 1% above ωB97M-V's vertical ionisation energy without its spin–orbit shift. Its peak is 9% above that on Hartree–Fock's levels, and its rate at kT = 3 eV is 4% above theirs."}, "in_ωB97M-V": {"dipole_moment_D": 0.47, "mean_polarisability_Å³": 13.3}, "atoms_in_ωB97X-D3(BJ)_Å": "C 0.000 0.000 0.000; Cl -0.073 -1.590 -0.749; Cl -1.631 0.589 0.292; Cl 0.845 1.114 -1.066; I 1.046 -0.137 1.853", "run_times": ["ωB97X-D3(BJ) relaxations of a neutral species, with its vibrations, and its single points in four functionals and with spin–orbit coupling, and its ions at that structure, its Hartree–Fock orbitals and its dipole in small fields, in PySCF (5 atoms): 421 s on 4 vCPUs (AMD EPYC).", "ωB97X-D3(BJ) single points of a neutral and its cation, with the neutral's Hartree–Fock orbitals and G0W0 levels, in PySCF (5 atoms): 61 s on 4 vCPUs (AMD EPYC)."]}